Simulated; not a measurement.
{"formula": "Sr2Co2O5", "space_group": "C2", "property": "altermagnetism and spin splitting", "method": {"name": "r²SCAN+U (U = 2.3 eV on Co)", "program": "dft", "known_error": "Its classing of a given order agreed with a second analysis for all 137 antiferromagnets in our tests, and r²SCAN overstated the largest splitting by 40% in the one metal that we set against photoemission (Yang et al., arXiv:2405.12575)."}, "notes": ["The remaining notes are on the crystal's structure and ground state.", "In our tests on oxides, the gap in r²SCAN with a U missed measured ones by 0.5 eV on average, and was about as often too wide as too narrow.", "r²SCAN+U can choose the wrong magnetic order, or give one to a crystal that really has none."], "caution": "The crystal's structure or ground state is in some doubt; see the notes after the results.", "structure": {"cell": {"a": 9.701, "b": 5.535, "c": 5.575, "beta": 123.34}, "sites": [["Sr", "2a", 0, 0, 0], ["Sr", "2b", 0, 0.4934, 0.5], ["Co", "4c", 0.2294, 0.5081, 0.2076], ["O", "2a", 0, 0.4942, 0], ["O", "4c", 0.1796, 0.1844, 0.4776], ["O", "4c", 0.2061, 0.7581, 0.9233]], "relaxed_in": "r²SCAN+U (U = 2.3 eV on Co)", "starting_structure": "a calculated one from the Alexandria database"}, "values": {"is_altermagnet": true, "largest_spin_moment_within_a_sphere_μB": 2.69, "wave_type": "d", "mean_splitting_in_the_top_1_eV_of_filled_states_eV": 0.07, "mean_splitting_in_the_bottom_1_eV_of_empty_states_eV": 0.084, "largest_splitting_in_those_filled_states_eV": 0.349, "is_clearly_below_other_sorts_of_order": true, "best_other_order_less_best_altermagnet_meV_per_magnetic_atom": 7.1}, "measured": ["Measured on SrCoO2.5 (Ima2): ordered moment 3.12 μB (for Co, give or take 0.13, the larger of two, on the octahedral site, at 10 K, by neutron diffraction, on a powder)."], "ground_state": {"method": "r²SCAN+U", "program": "dft", "energy_above_hull_meV_per_atom": 58, "magnetic_order": "antiferromagnetic"}, "notes_on_the_results": {"notes": ["In the calculated order, spins are opposed in all of the Co–Co pairs at 3.72 Å and in all at 3.77 Å. The real crystal's pattern can be another.", "It is an altermagnet, of d-wave type. No translation or inversion takes one spin's atoms to the other's, but a twofold rotation does. So the two spins' bands are split, with a sign that changes across two surfaces through Γ. Of the orders that were searched, the best that isn't an altermagnet lies 7.1 meV per Co higher. That compares the best order of each sort on the structure and k-points of the search's rougher runs, and so leaves out what each gains by relaxing. An order that alternates from cell to cell is no altermagnet. For each of the 5 distinct ways to double the cell, the one that is most like this order was also run, with no atom moved from this order's own relaxed structure. The lowest of those, which alternates across the (001) planes, lies 21 meV per Co higher. The energy that is given for the best other order counts the lowest of the doubled cells too.", "The splittings leave out spin–orbit coupling, and are between each band and the same band of the other spin at its k-point. A mean splitting is over a mesh of 1,009 k-points that is skewed to keep off the planes where symmetry allows no splitting. The largest splitting found in the top 1 eV of the filled states is 0.35 eV, between −0.73 and −0.38 eV from the valence top, at the zone-boundary point k = (0.5, 0.5, −0.5). Bands are paired in order of energy, which understates a splitting where they cross. Here k is in the reciprocal axes of the conventional cell.", "The remaining notes are on the crystal's structure and ground state.", "Another structure of this formula, one from the Materials Project in space group Pnma, lies 57 meV per atom below the crystal."]}, "run_times": {"this_property": ["r²SCAN+U single point with band energies (9 atoms, 300 k-points, bands at 504 k-points, spin-polarised): 83 s on 16 vCPUs (Intel Xeon).", "r²SCAN+U single point, 6 runs (spin-polarised): from 16 s (9 atoms, 6×6×6 k-mesh) to 39 s (18 atoms, 108 k-points) on 16 vCPUs (Intel Xeon), summing to 2.5 min.", "Together these used 62 vCPU-minutes."]}}